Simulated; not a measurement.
{"property": "energy of a planar fault in a random alloy", "host": "Ag", "host_structure": "fcc", "alloy": "Ag(1−x)Zn(x) at x = 0.25", "fault": "intrinsic stacking fault on (1 1 1)", "series": ["The intrinsic stacking fault on (1 1 1) in fcc Ag(1−x)Zn(x)"], "definition": "The energy is the excess over the same cell before it slips, for each unit of area. It's the mean over six planes, each slipped in turn, with no atoms changing places, and so with no segregation. The alloy is taken as random, in the host's structure, and needn't be stable so. A negative energy means that the faulted alloy lies below the perfect one.", "method": "r²SCAN, with plane waves and PAW, in a leaning periodic cell of 72 atoms with no vacuum, and one fault in its 14 Å. The cell is a special quasirandom one of our own making, with as many guests in each plane, annealed so that their pairs, and the changes in those on slipping, are near a random alloy's. Its volume and atoms were relaxed. After each slip the atoms and the cell's height relaxed again. The plane waves faded out smoothly about a cutoff of 420 eV, with Gaussian smearing of 0.2 eV, and energies are taken to zero width. It was relaxed on 3×3×2 k-points, and its energy is on 6×6×4. The DFT code's search for lower electronic states ran on each final structure, on the coarser mesh, and included magnetic ones. PBEsol and RPBE repeated every slip as single points on r²SCAN's structures, at 330 and 330 eV. The structures were scaled by 0.988 for PBEsol and 1.026 for RPBE, which brings the pure host to that functional's own volume. There is no spin–orbit coupling, and no vibration or temperature. r²SCAN took 3 such cells, from different seeds, and the energy is their mean. The other methods took the first alone, and add r²SCAN's change from that to the mean. The details below are the first's.", "known_errors": "The changes from the pure host missed their check against six measured alloys, of Cu, Ag, Ni and Ge. All fell, as measured, but five fell too far, and the median error was 91% (19 mJ/m²). In Cu that can take the energy below zero, where the measured ones stay positive. The one semiconductor was GeSi, whose measured change is within its own error. Real alloys needn't be random. Denser k-meshes moved three metallic alloys' energies by about 2 mJ/m² or less, which is up to a third of a small one. Six pure metals in this short cell were within 3 mJ/m² of their own records, which is 16% for Ag. Dilute cells from different seeds can be alike, and then understate the error. ", "fault_energy_mJ_per_m2": {"r2SCAN": 0.7, "PBEsol": -6.0, "RPBE": 1.9}, "by_cell_r2SCAN_mJ_per_m2": [1.1, 2.6, -1.6], "by_slip_mJ_per_m2": {"r2SCAN": [0.0, 6.8, 4.7, 5.1, -11.6, 1.6], "PBEsol": [-5.0, 1.8, -2.4, -2.0, -23.8, -2.5], "RPBE": [2.9, 8.2, 4.2, 4.2, -10.0, 4.2]}, "standard_deviation_of_single_slips_r2SCAN_mJ_per_m2": 6.7, "at_the_fault_r2SCAN": {"on_the_coarser_mesh_mJ_per_m2": 19.4, "bonds_across_a_plane": {"Ag–Ag": {"count": 20.3, "mean_ang": 2.886}, "Ag–Zn": {"count": 13.3, "mean_ang": 2.833}, "Zn–Zn": {"count": 2.3, "mean_ang": 2.862}}}, "before_the_slip_r2SCAN": {"a_ang": 4.041, "a_over_the_host's": 0.9844, "bonds_in_the_cell": {"Ag–Ag": {"count": 242.0, "mean_ang": 2.883}, "Ag–Zn": {"count": 164.0, "mean_ang": 2.821}, "Zn–Zn": {"count": 26.0, "mean_ang": 2.869}}, "mean_bader_charges_e": {"Zn": 0.26, "Ag": -0.09}, "cell_ang": [[8.572, -4.949, 0.0], [0.0, 9.898, 0.0], [0.0, 0.0, 13.998]], "atoms_ang": ["Zn 1.420 0.818 1.185", "Ag 2.955 3.178 1.150", "Zn 4.308 0.767 1.155", "Zn 5.697 3.287 1.124", "Ag 7.118 0.769 1.056", "Ag -0.105 8.278 1.195", "Ag 1.412 5.779 1.168", "Ag 2.793 -1.582 1.184", "Ag 4.240 5.785 1.243", "Ag 5.695 -1.639 1.165", "Ag 7.079 -4.136 1.262", "Ag 0.101 3.241 1.115", "Ag 2.888 1.595 3.484", "Ag 4.428 4.151 3.534", "Ag 5.706 1.634 3.370", "Zn 7.163 4.128 3.529", "Ag -0.003 6.579 3.490", "Ag 1.365 -0.838 3.512", "Zn 2.840 6.573 3.501", "Ag 4.272 -0.972 3.537", "Zn 5.717 -3.301 3.538", "Ag 7.161 -0.867 3.469", "Ag 0.005 1.636 3.519", "Ag 1.519 4.133 3.500", "Ag -0.038 0.031 5.903", "Ag 1.510 2.471 5.899", "Ag 2.837 -0.019 5.847", "Zn 4.300 2.469 5.775", "Ag 5.668 0.051 5.813", "Ag 7.093 2.528 5.760", "Ag -0.018 4.911 5.827", "Ag 1.477 7.365 5.820", "Ag 2.978 4.920 5.843", "Zn 4.258 -2.475 5.849", "Zn 5.751 4.975 5.818", "Ag 7.023 -2.508 5.837", "Zn 1.416 0.811 8.191", "Zn 2.851 3.346 8.208", "Ag 4.172 0.964 8.143", "Ag 5.679 3.387 8.083", "Ag 7.132 0.866 8.151", "Ag 0.011 8.304 8.196", "Ag 1.442 5.706 8.160", "Ag 2.827 -1.613 8.190", "Ag 4.332 5.815 8.135", "Ag 5.684 -1.585 8.171", "Zn 7.148 -4.095 8.176", "Ag -0.003 3.219 8.174", "Zn 2.845 1.652 10.476", "Zn 4.297 4.148 10.483", "Ag 5.655 1.698 10.460", "Ag 7.123 4.127 10.496", "Ag 0.037 6.603 10.496", "Zn 1.440 -0.859 10.536", "Ag 2.897 6.594 10.500", "Ag 4.246 -0.756 10.531", "Ag 5.756 -3.303 10.476", "Ag 7.161 -0.780 10.538", "Ag 0.097 1.561 10.483", "Ag 1.499 4.050 10.530", "Ag 0.015 0.053 12.880", "Zn 1.421 2.490 12.822", "Ag 2.835 0.084 12.853", "Ag 4.272 2.461 12.769", "Zn 5.700 -0.017 12.800", "Ag 7.122 2.428 12.820", "Zn 0.030 4.959 12.807", "Ag 1.413 7.436 12.822", "Ag 2.823 4.924 12.847", "Ag 4.297 -2.445 12.850", "Ag 5.697 4.938 12.863", "Ag 7.180 -2.412 12.827"]}, "run_times": ["r²SCAN relaxation of the perfect crystal, in the DFT code (1 atoms): 11 s on 8 vCPUs (AMD EPYC).", "r²SCAN relaxation and single point of the perfect alloy, in the DFT code, 3 runs (72 atoms): 636 to 2,506 s each on 16 vCPUs (AMD EPYC, Intel Xeon).", "r²SCAN relaxation and single point of the alloy, slipped on one plane, in the DFT code, 18 runs (72 atoms): 550 to 1,903 s each on 16 vCPUs (AMD EPYC, Intel Xeon).", "PBEsol search for the perfect crystal's volume, in the DFT code (1 atoms): 5 s on 8 vCPUs (AMD EPYC).", "PBEsol single points on r²SCAN's structures, in the DFT code, 7 runs (72 atoms): 295 to 594 s each on 16 vCPUs (Intel Xeon).", "RPBE search for the perfect crystal's volume, in the DFT code (1 atoms): 6 s on 8 vCPUs (AMD EPYC).", "RPBE single points on r²SCAN's structures, in the DFT code, 7 runs (72 atoms): 243 to 604 s each on 16 vCPUs (AMD EPYC, Intel Xeon, Intel Xeon 6975P-C)."]}